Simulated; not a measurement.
{"formula": "Y5Si3C", "space_group": "P6_3/mcm", "property": "optical response and colour of a metal", "method": {"name": "r²SCAN", "program": "dft", "known_error": "In our tests on 21 metals, its reflectance near 633 nm missed the measured one by 4 percentage points in the median, but by 19 to 28 in copper, TiN and AuAl₂, and in an earlier test by 38 in VN."}, "notes": ["The spectrum is that of independent particles, without local fields or spin–orbit coupling. The free electrons' damping isn't calculated, but taken as 0.1 eV. The transitions between bands are smeared by 0.1 eV, and their lifetimes, which would smooth peaks and dips, are left out.", "A reflectance is a flat surface's at normal incidence, and the colour is that of its mirror reflection in daylight. They and ε are means over polarisations. The film is free-standing and has that mean ε, and the sunlight is AM1.5G. The sphere is far smaller than the wavelength, and a value for a range is a mean over photon energy. The dip is the lowest clear local minimum from 390 to 750 nm, and its place is only rough.", "The lowest plasmon is taken as the first energy at which ε₁ rises through zero with an ε₂ under 2, or under 5 if that zero is sharp. The strongest peak of energy loss can lie far higher. Over 8 eV ε₁ often grazes zero, so the plasmon can be many eV wide, and another zero could have counted. Its energy hasn't been tested against measurement."], "structure": {"cell": {"a": 8.448, "c": 6.476}, "sites": [["Y", "4d", "1/3", "2/3", 0], ["Y", "6g", 0.2217, 0, 0.25], ["Si", "6g", 0.5888, 0, 0.25], ["C", "2b", 0, 0, 0]], "relaxed_in": "r²SCAN", "starting_structure": "a calculated one from the Materials Project"}, "values": {"unscreened_plasma_energy_of_free_electrons_eV": 1.95, "least_unscreened_plasma_energy_over_polarisations_eV": 1.15, "polarisation_of_plasmon_and_onset": "along c", "lowest_plasmon_eV": 14.55, "interband_onset_eV": null, "reflectance_percent": {"450 nm": 42, "550 nm": 48, "633 nm": 41, "650 nm": 41}, "permittivity_at_633_nm": {"ε1": 6.9, "ε2": 13}, "dip_in_reflectance": {"wavelength_nm": 690, "reflectance_percent": 41}, "interband_ε2": {"0.5 eV": 25, "0.75 eV": 17, "1 eV": 26, "1.25 eV": 25, "1.5 eV": 14, "2 eV": 13, "3 eV": 12, "5 eV": 9.4}, "colour_CIELAB": {"L*": 73, "a*": -7, "b*": 4, "C*": 8}, "sunlight_absorbed_by_an_opaque_piece_percent": 53, "daylight_through_a_10_nm_film_percent": 28, "width_of_hyperbolic_range_eV": 0.0, "absorption_of_a_small_sphere_in_water_um2_per_um3": {"400 to 700 nm": 16, "700 to 1350 nm": 6.6}, "mean_interband_ε2_from_800_to_2500_nm": 21}, "ground_state": {"method": "r²SCAN", "program": "dft", "energy_above_hull_meV_per_atom": 48, "magnetic_order": "none"}, "notes_on_the_results": {"notes": ["The free electrons' plasma energy is 1.95 eV (1.2 across c and 3.0 along c). The plasmon is given for light polarised along c, where the crystal conducts best. That polarisation's ε₁ first rises through zero at 0.74 eV, but with an ε₂ of 17 that is too damped to count as a plasmon. The lowest zero that is sharp, or has little loss, is the plasmon at 14.55 eV.", "Up to 8 eV, the mean ε₂ of the transitions between bands has local peaks of 29 at 1.1 eV, 18 at 2.3 eV and 9.4 at 5.0 eV. For light polarised along c, the ε₂ of the transitions between bands is already over 1 at 0.3 eV, the lowest energy that is looked at, so no onset is given. A clear window, in which it stays under 1 just above the plasmon, is looked for only where the plasmon lies under 5 eV.", "At 633 nm, depending on the polarisation, it reflects 39% across c and 46% along c, a contrast of 7 points.", "The absorption of a small sphere of it in water has no strong, clear peak between 0.5 and 5 eV, but rises to 47 μm² per μm³ by 5 eV. The sphere's plasmon needs ε₁ near −3.5 and a small ε₂.", "From 2.30 eV to 3.05 eV, ε₁ is negative for one polarisation and positive for another, and that is the widest of several such stretches. But to count as hyperbolic it has to be larger in size than ε₂ in both, and no such range is 0.05 eV wide. Within that stretch it comes nearest at 2.53 eV, where ε is 3.2 + 12i across c and −3.3 + 12i along c."]}, "run_times": {"this_property": ["r²SCAN single point with independent-particle optics (18 atoms, 175 k-points, 163 empty bands): 18 min on 4 vCPUs (AMD EPYC)."]}}